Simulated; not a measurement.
{"formula": "Mg4ZnSe5", "space_group": "R3m", "property": "point defect", "of": {"defect": "Se vacancy", "site": ["Se", "3a", 0, 0, 0.7514]}, "method": {"name": "DD-RSH-CAM supercell at one k-point, with the atoms held where r²SCAN+rVV10 left them after a search in PBEsol, and corrected for its size", "program": "VASP 6.6.1, with our DFT code for the band gap and the permittivities, and pydefect 0.10.1 for the correction", "known_error": "Seven anion vacancies' levels were 0.2 eV from measured ones on average."}, "notes": ["The remaining notes are on the crystal's structure and ground state.", "The gap in r²SCAN+rVV10 is typically 20 to 30% too narrow, by our tests."], "caution": "Some of these results are doubtful; see the notes after them.", "structure": {"cell": {"a": 4.146, "c": 50.966}, "sites": [["Mg", "3a", 0, 0, 0], ["Mg", "3a", 0, 0, 0.1979], ["Mg", "3a", 0, 0, 0.4011], ["Mg", "3a", 0, 0, 0.5989], ["Zn", "3a", 0, 0, 0.7994], ["Se", "3a", 0, 0, 0.1475], ["Se", "3a", 0, 0, 0.3508], ["Se", "3a", 0, 0, 0.5486], ["Se", "3a", 0, 0, 0.7514], ["Se", "3a", 0, 0, 0.9497]], "relaxed_in": "r²SCAN+rVV10", "starting_structure": "a calculated one from the Alexandria database"}, "values": {"host_band_gap_eV": 4.01, "stable_charges": [2, 0, -1], "transition_levels": [{"charges": "+2/0", "above_valence_band_eV": 2.44, "below_conduction_band_eV": 1.56}, {"charges": "0/-1", "above_valence_band_eV": 3.98, "below_conduction_band_eV": 0.02}]}, "ground_state": {"method": "r²SCAN+rVV10", "program": "our DFT code", "energy_above_hull_meV_per_atom": 30, "magnetic_order": "none"}, "notes_on_the_results": {"notes": ["Charges from +2 to −2 were calculated, in a supercell of 70 atoms whose images lie 11.0 Å apart. There, at one mean-value k-point, away from Γ, VASP relaxed 15 defect structures with PBEsol, and then, with r²SCAN+rVV10, the best at each charge that the defect held. A relaxation stops, often at its first step in the second functional, once it is predicted to gain under 4 meV more in the first or 8 meV in the second, and that gain is counted. One that runs out of steps may have up to 50 meV left. The size correction (after Kumagai and Oba) uses a static permittivity of 7.0 to 7.3 by axis. Of three sites it is on the one that is lowest at a charge of +2, by 0.20 and 0.20 eV in PBEsol. Its other charges were started only there, and on another site its levels may differ. Of the five sites that Se has, only three were calculated.", "VASP then ran DD-RSH-CAM on five of the defect's structures and on the perfect cell, with the atoms held. Those are the states that were stable in r²SCAN or might become so, and the hybrid hasn't tested any other charge. The valence-band top is the perfect cell's highest level, moved by r²SCAN's step from its k-point to the true top, and the gap of 4.0 eV is DD-RSH-CAM's by our DFT code. DD-RSH-CAM's share of exact exchange falls from 100% at short range to 22% at long range, which is the inverse of the crystal's electronic permittivity, and is half way between at 0.4 Å.", "As the Fermi level rises through the gap, the defect's charge goes from +2 to 0, then −1. (+2/0) lies 2.44 eV above the valence-band top and 1.56 eV below the conduction-band bottom. It takes more than one electron at once (negative U), and there the charge +1 lies 0.12 eV higher. (0/−1) lies 3.98 eV above the valence-band top and 0.02 eV below the conduction-band bottom.", "Counting from the valence-band top, the study from r²SCAN+rVV10's energies, in HSE06's gap of 3.0 eV, has (+2/0) at 1.54 eV. That puts (+2/0) 1.51 eV below HSE06's conduction-band bottom.", "At a charge of +2, its nearest Zn (at first 2.45 Å away) moves about 0.6 Å outwards, and its 3 nearest Mg (at first 2.55 Å away) move about 0.6 Å outwards. At a charge of 0, its nearest Zn (at first 2.45 Å away) moves about 0.65 Å inwards, and its 3 nearest Mg (at first 2.55 Å away) move about 0.25 Å inwards. At a charge of −1, with one unpaired electron and 55% of the atoms' spin on one Zn and two Mg, its nearest Zn (at first 2.45 Å away) moves about 0.65 Å inwards, and its 3 nearest Mg (at first 2.55 Å away) move about 0.4 Å inwards.", "The level (0/−1) lies so near the conduction-band bottom that the charge −1 may not be stable."]}, "run_times": {"this_property": ["Our DFT code, r²SCAN DFPT permittivity and Born charges with their ground state (10 atoms, 100 k-points, further k-points of its own for the field's response): 2.4 min on 4 vCPUs (Intel Xeon Platinum 8488C).", "Our DFT code, RPA@r²SCAN dielectric matrix at one q-point with its ground state (10 atoms, 4 k-points, 1,055 empty bands, 150 eV screening cutoff): 13 s on 16 vCPUs (AMD EPYC).", "Our DFT code, DD-RSH-CAM single point (10 atoms, 49 k-points): 35 s on 16 vCPUs (AMD EPYC).", "Our DFT code, r²SCAN single point, 2 runs (10 atoms): 6 s (49 k-points) and 10 s (196 k-points) on 4 vCPUs (AMD EPYC 9R45).", "Our DFT code, r²SCAN single point with band energies, 3 runs (10 atoms): from 6 s (49 k-points, bands at 3 k-points) to 13 s (49 k-points, bands at 28 k-points) on 4 vCPUs, summing to 28 s.", "Our DFT code, HSE06 single point (10 atoms, 49 k-points): 31 s on 16 vCPUs (Intel Xeon).", "Our DFT code, r²SCAN DFPT Γ-point phonons, permittivity and Born charges with their ground state (10 atoms, 100 k-points, further k-points of its own for the field's response): 3.6 min on 4 vCPUs (Intel Xeon).", "pydefect, finite-size charge corrections, 20 runs: 1 to 3 s each on 4 vCPUs, summing to 37 s.", "Its runs, timed or not, include those on the perfect crystal, and the semilocal search for the defect's structures."]}}